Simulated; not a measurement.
{"series": "Ions by the loss of X from Ge(OiPr)X3, in the gas", "what_changes": "the ligand X", "about": "These values are gathered from the members' own records, and the series may have further members that aren't given here. A pair of members is compared in the methods that have both. The methods disagree on it if two put it in opposite orders, each by more than any stated margin, and it's otherwise too close to tell if one is within that margin. Signs are counted likewise. A percentage is null where the mean size is within the margin. Agreement between methods doesn't show that they're right.", "quantities": [{"quantity": "the threshold at 0 K of dissociative attachment, with the electron on what is lost, in eV", "methods_and_checks": ["A threshold is the least energy that an electron has to bring for the parts at rest, with no barrier or resonance calculated, and a negative one means that the step gives out energy. Single points in PySCF, in a triple-zeta basis with diffuse functions (quadruple zeta for CCSD(T)), on ωB97X-D3(BJ) structures, with a shared spin–orbit shift and, unless the value is vertical, zero-point energy. A member may never have been made. Each ion has the lowest form that any start reached. Other isomers weren't searched for, and may lie lower. Thresholds of attachment aren't checked against measurements."], "members": [{"member": "e⁻ + GeH3(OiPr) → GeH2(OiPr) + H⁻ (X = H)", "ωB97M-V": 2.69, "PBE0-D3(BJ)": 2.76, "r²SCAN-D4": 2.66, "B2GP-PLYP-D3(BJ)": 2.92, "CCSD(T)": 2.81}, {"member": "e⁻ + GeMe3(OiPr) → GeMe2(OiPr) + CH3⁻ (X = Me)", "ωB97M-V": 3.36, "PBE0-D3(BJ)": 3.38, "r²SCAN-D4": 3.24, "B2GP-PLYP-D3(BJ)": 3.41}, {"member": "e⁻ + GeCl3(OiPr) → GeCl2(OiPr) + Cl⁻ (X = Cl)", "ωB97M-V": 0.28, "PBE0-D3(BJ)": 0.28, "r²SCAN-D4": 0.2, "B2GP-PLYP-D3(BJ)": 0.35}], "agreement": {"margin": 0.05, "all methods": {"on_each_member's_sign": {"agree": 3, "disagree": 0}, "on_each_pair's_order": {"agree": 3, "disagree": 0}}, "PBE0-D3(BJ) against ωB97M-V": {"on_each_member's_sign": {"agree": 3, "disagree": 0}, "on_each_pair's_order": {"agree": 3, "disagree": 0}, "mean_difference": 0.03, "mean_absolute_difference_as_percent_of_the_mean_size": 1.4, "mean_absolute_difference_in_changes_between_members_as_percent_of_their_mean_size": 2.3}, "r²SCAN-D4 against ωB97M-V": {"on_each_member's_sign": {"agree": 3, "disagree": 0}, "on_each_pair's_order": {"agree": 3, "disagree": 0}, "mean_difference": -0.0767, "mean_absolute_difference_as_percent_of_the_mean_size": 3.6, "mean_absolute_difference_in_changes_between_members_as_percent_of_their_mean_size": 2.9}, "B2GP-PLYP-D3(BJ) against ωB97M-V": {"on_each_member's_sign": {"agree": 3, "disagree": 0}, "on_each_pair's_order": {"agree": 3, "disagree": 0}, "mean_difference": 0.117, "mean_absolute_difference_as_percent_of_the_mean_size": 5.5, "mean_absolute_difference_in_changes_between_members_as_percent_of_their_mean_size": 5.8}}}, {"quantity": "the threshold at 0 K of dissociative ionisation, in eV", "methods_and_checks": ["A threshold is the least energy that an electron has to bring for the parts at rest, with no barrier or resonance calculated, and a negative one means that the step gives out energy. Single points in PySCF, in a triple-zeta basis with diffuse functions (quadruple zeta for CCSD(T)), on ωB97X-D3(BJ) structures, with a shared spin–orbit shift and, unless the value is vertical, zero-point energy. A member may never have been made. Each ion has the lowest form that any start reached. Other isomers weren't searched for, and may lie lower. The check that follows covers only the members that are marked as within it. On 16 measured thresholds of dissociative ionisation (of halomethanes, three hydrides and three carbonyls), ωB97M-V is off by a mean of 0.25 eV (2.1%), which passes the limit of 3% that was set beforehand, as do its trends."], "members": [{"member": "e⁻ + GeH3(OiPr) → GeH2(OiPr)⁺ + H + 2 e⁻ (X = H)", "ωB97M-V": 10.52, "PBE0-D3(BJ)": 10.45, "r²SCAN-D4": 10.51, "B2GP-PLYP-D3(BJ)": 10.43, "CCSD(T)": 10.58}, {"member": "e⁻ + GeMe3(OiPr) → GeMe2(OiPr)⁺ + CH3 + 2 e⁻ (X = Me)", "ωB97M-V": 9.56, "PBE0-D3(BJ)": 9.47, "r²SCAN-D4": 9.35, "B2GP-PLYP-D3(BJ)": 9.48}, {"member": "e⁻ + GeCl3(OiPr) → GeCl2(OiPr)⁺ + Cl + 2 e⁻ (X = Cl)", "note": "In ωB97M-V the form found of GeCl2(OiPr)⁺ lies 0.57 eV above GeCl2 and OiPr⁺ (rearranged), so it's at best metastable, and a loose complex of those would be lower.", "ωB97M-V": 11.7, "PBE0-D3(BJ)": 11.65, "r²SCAN-D4": 11.68, "B2GP-PLYP-D3(BJ)": 11.62}], "agreement": {"margin": 0.05, "all methods": {"on_each_member's_sign": {"agree": 3, "disagree": 0}, "on_each_pair's_order": {"agree": 3, "disagree": 0}}, "PBE0-D3(BJ) against ωB97M-V": {"on_each_member's_sign": {"agree": 3, "disagree": 0}, "on_each_pair's_order": {"agree": 3, "disagree": 0}, "mean_difference": -0.07, "mean_absolute_difference_as_percent_of_the_mean_size": 0.7, "mean_absolute_difference_in_changes_between_members_as_percent_of_their_mean_size": 1.9}, "r²SCAN-D4 against ωB97M-V": {"on_each_member's_sign": {"agree": 3, "disagree": 0}, "on_each_pair's_order": {"agree": 3, "disagree": 0}, "mean_difference": -0.08, "mean_absolute_difference_as_percent_of_the_mean_size": 0.8, "mean_absolute_difference_in_changes_between_members_as_percent_of_their_mean_size": 9.3}, "B2GP-PLYP-D3(BJ) against ωB97M-V": {"on_each_member's_sign": {"agree": 3, "disagree": 0}, "on_each_pair's_order": {"agree": 3, "disagree": 0}, "mean_difference": -0.0833, "mean_absolute_difference_as_percent_of_the_mean_size": 0.8, "mean_absolute_difference_in_changes_between_members_as_percent_of_their_mean_size": 0.5}}}, {"quantity": "the threshold at 0 K of dissociative attachment, with the electron on what remains, in eV", "methods_and_checks": ["A threshold is the least energy that an electron has to bring for the parts at rest, with no barrier or resonance calculated, and a negative one means that the step gives out energy. Single points in PySCF, in a triple-zeta basis with diffuse functions (quadruple zeta for CCSD(T)), on ωB97X-D3(BJ) structures, with a shared spin–orbit shift and, unless the value is vertical, zero-point energy. A member may never have been made. Each ion has the lowest form that any start reached. Other isomers weren't searched for, and may lie lower. Thresholds of attachment aren't checked against measurements."], "members": [{"member": "e⁻ + GeH3(OiPr) → GeH2(OiPr)⁻ + H (X = H)", "ωB97M-V": 1.59, "PBE0-D3(BJ)": 1.58, "r²SCAN-D4": 1.59, "B2GP-PLYP-D3(BJ)": 1.67, "CCSD(T)": 1.68}, {"member": "e⁻ + GeMe3(OiPr) → GeMe2(OiPr)⁻ + CH3 (X = Me)", "ωB97M-V": 1.8, "PBE0-D3(BJ)": 1.83, "r²SCAN-D4": 1.62, "B2GP-PLYP-D3(BJ)": 1.83}, {"member": "e⁻ + GeCl3(OiPr) → GeCl2(OiPr)⁻ + Cl (X = Cl)", "ωB97M-V": 0.28, "PBE0-D3(BJ)": 0.39, "r²SCAN-D4": 0.39, "B2GP-PLYP-D3(BJ)": 0.37}], "agreement": {"margin": 0.05, "all methods": {"on_each_member's_sign": {"agree": 3, "disagree": 0}, "on_each_pair's_order": {"agree": 2, "disagree": 0, "too_close_to_tell": 1}}, "PBE0-D3(BJ) against ωB97M-V": {"on_each_member's_sign": {"agree": 3, "disagree": 0}, "on_each_pair's_order": {"agree": 3, "disagree": 0}, "mean_difference": 0.0433, "mean_absolute_difference_as_percent_of_the_mean_size": 4.1, "mean_absolute_difference_in_changes_between_members_as_percent_of_their_mean_size": 7.9}, "r²SCAN-D4 against ωB97M-V": {"on_each_member's_sign": {"agree": 3, "disagree": 0}, "on_each_pair's_order": {"agree": 2, "disagree": 0, "too_close_to_tell": 1}, "mean_difference": -0.0233, "mean_absolute_difference_as_percent_of_the_mean_size": 7.9, "mean_absolute_difference_in_changes_between_members_as_percent_of_their_mean_size": 19.1}, "B2GP-PLYP-D3(BJ) against ωB97M-V": {"on_each_member's_sign": {"agree": 3, "disagree": 0}, "on_each_pair's_order": {"agree": 3, "disagree": 0}, "mean_difference": 0.0667, "mean_absolute_difference_as_percent_of_the_mean_size": 5.4, "mean_absolute_difference_in_changes_between_members_as_percent_of_their_mean_size": 3.9}}}]}